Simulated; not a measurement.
{"formula": "Ca2MnPt3Ge4", "space_group": "P-4m2", "property": "orbital make-up of the electronic states", "method": {"name": "r²SCAN, with Löwdin's projections of the states", "program": "our DFT code", "known_error": "In our tests on 61 crystals, our DFT code and VASP agreed within 0.05 eV on a centre and 1 point on a share nine times in ten, but another choice of orbitals often changes a share by 10 to 60% of itself, and typically moves a centre by 0.1 eV, or by 0.3 for an early metal's d and 0.7 for a metal's p."}, "notes": ["Our DFT code projects the states on free atoms' orbitals, made orthogonal by Löwdin's method, and our own script averages over energy, so counts and shares are approximate.", "A shell's centre is the mean energy of the middle 80% of its filled states, over all its element's atoms, and its marks are the means around their 10% and 90% points. Its count includes its share of the bonds, so a formally empty shell has one too.", "Energies are from the Fermi level, and states are counted down to −12 eV, or −17 for Ge 4s and Ge 4p. A shell may have gaps between its marks, so its centre is a mean and needn't be a level. Weight in a distant band can pull a mark far out, and the centre too.", "Densities of states are of both spins, and are converged to about 5%, except beside narrow peaks and in dips. Those at the Fermi level are averaged over about 0.1 eV, so beside a steep edge they take in its tail.", "The rest of the states lies in shells that aren't named, such as most elements' outer s, or in no orbital, as between the atoms. Most metals' empty p shells aren't projected on, so their neighbours' counts and shares take in part of that weight.", "The empty d shell of Ca is projected on for the shares, and not for the counts.", "The d shell of Ca is wide enough to take in part of the neighbours' states, so its weight at the Fermi level can be too high.", "These states are calculated without spin–orbit coupling, which would split Pt 5d.", "The remaining notes are on the crystal's structure and ground state.", "r²SCAN can give a metal moments that are too large, or that the real one lacks, and can choose the wrong order."], "caution": "The crystal's structure or ground state is in some doubt; see the notes after the results.", "values": {"filled_shells": {"Mn 3d": {"electrons_per_atom": 5.6, "centre_eV": -3.06, "lower_mark_eV": -4.6, "upper_mark_eV": -1.1}, "Pt 5d": {"electrons_per_atom": 9.0, "centre_eV": -3.94, "lower_mark_eV": -5.8, "upper_mark_eV": -1.9}, "Ge 4s": {"electrons_per_atom": 1.5, "centre_eV": -9.06, "lower_mark_eV": -11.2, "upper_mark_eV": -2.7}, "Ge 4p": {"electrons_per_atom": 3.2, "centre_eV": -3.56, "lower_mark_eV": -6.6, "upper_mark_eV": -0.6}}, "states_at_the_fermi_level_per_eV_per_atom": 0.42, "mean_states_per_eV_per_atom_in_ranges_from_the_fermi_level": {"−1.5 to 0 eV": 0.48, "−0.3 to 0 eV": 0.42, "0 to 0.3 eV": 0.42, "0 to 1.5 eV": 0.4}, "shares_at_the_fermi_level_percent": {"Ge 4p": 38, "Pt 5d": 22, "Ca 3d": 13, "Mn 3d": 12, "Ge 4s": 6, "the rest": 9}, "states_at_the_fermi_level_per_eV_per_atom_of_its_element": {"Ca 3d": 0.28, "Mn 3d": 0.5, "Pt 5d": 0.31, "Ge 4s": 0.058, "Ge 4p": 0.4}}, "structure": {"cell": {"a": 4.236, "c": 10.479}, "sites": [["Ca", "2g", 0, 0.5, 0.2508], ["Mn", "1a", 0, 0, 0], ["Pt", "1b", 0.5, 0.5, 0], ["Pt", "2g", 0, 0.5, 0.6273], ["Ge", "1c", 0.5, 0.5, 0.5], ["Ge", "1d", 0, 0, 0.5], ["Ge", "2g", 0, 0.5, 0.8646]], "relaxed_in": "r²SCAN", "starting_structure": "a calculated one from the Alexandria database"}, "ground_state": {"method": "r²SCAN", "program": "our DFT code", "energy_above_hull_meV_per_atom": 20, "magnetic_order": "ferromagnetic", "kind_of_order_is_decided_in_this_method": false}, "notes_on_the_results": {"notes": ["Within 1.5 eV of the Fermi level the density of states, per eV and atom and averaged over about 0.1 eV, is highest (0.60) at −0.70 eV. Within 1.5 eV of the Fermi level it is lowest (0.27) at +0.85 eV.", "The remaining notes are on the crystal's structure and ground state.", "The magnetic order is undecided, since the lowest states are too close to rank with confidence."]}, "run_times": {"this_property": ["Our DFT code, r²SCAN single point with density of states, 2 runs (10 atoms, 324 k-points, 1,792-point k-mesh for the density of states, spin-polarised): 74 to 75 s each on 16 vCPUs (AMD EPYC).", "Of these, the runs added for the analysis of the shells (methods run: r²SCAN) used 20 vCPU-minutes.", "Of these, the runs added for the analysis of the Fermi level (methods run: r²SCAN) used 20 vCPU-minutes.", "A calculation may also rest on runs that weren't added for it."]}}